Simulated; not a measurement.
{"formula": "TaMn2Pt3", "space_group": "P4/mmm", "property": "Bader charges", "method": {"name": "r²SCAN, with Bader's analysis of the density", "program": "our DFT code", "known_error": "In our tests on over 100 crystals, our DFT code's and VASP's mean charges of an element differed by 0.01 e in the median, and by about 0.3 e at most, in perchlorates, where our DFT code's match a calculation with all the electrons."}, "notes": ["Sites are numbered by element in the order of the structure's list, and are given only where an element's atoms differ by 0.05 e or more.", "A Bader charge is not an oxidation state: in a salt it's usually smaller, and in an alloy it also counts how the atoms share the space.", "Our own script averages the atoms' charges, and gives any maximum of the density on a bond between two like atoms of a non-metal or metalloid to those atoms.", "Electrons between the atoms, as in an electride, count as an atom's unless the density has a maximum there.", "The values leave out spin–orbit coupling.", "The remaining notes are on the crystal's structure and ground state.", "r²SCAN can give a metal moments that are too large, or that the real one lacks, and can choose the wrong order.", "r²SCAN's large moments on Mn made several metals' volumes over 5% too large in our tests."], "structure": {"cell": {"a": 2.826, "c": 11.428}, "sites": [["Ta", "1a", 0, 0, 0], ["Mn", "2g", 0, 0, 0.3394], ["Pt", "1d", 0.5, 0.5, 0.5], ["Pt", "2h", 0.5, 0.5, 0.1733]], "relaxed_in": "r²SCAN", "starting_structure": "a calculated one from the Alexandria database"}, "values": {"mean_charges_e": {"Ta": 1.25, "Mn": 0.92, "Pt": -1.03}, "charges_of_unlike_sites_e": {"Pt1": -0.96, "Pt2": -1.07}, "mean_basin_volumes_Å3": {"Ta": 13.1, "Mn": 10.5, "Pt": 19.1}}, "ground_state": {"method": "r²SCAN", "program": "our DFT code", "energy_above_hull_meV_per_atom": 6, "magnetic_order": "antiferromagnetic"}, "run_times": {"this_property": ["Our DFT code, r²SCAN single point with Bader charges (12 atoms, 486 k-points, spin-polarised): 21 s on 16 vCPUs (Intel Xeon)."]}}